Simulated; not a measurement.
{"formula": "Mg6Zn2Ga", "space_group": "Immm", "property": "electric field gradients and quadrupole couplings", "method": {"name": "r²SCAN", "program": "dft", "known_error": "In our tests on 74 crystals, 83 quadrupole couplings of various elements lay typically 10% from the measured ones, and within 25% four times in five, though small ones can be far off."}, "notes": ["The gradients are for atoms at rest. Vzz is the tensor's principal value of largest size. A coupling is the size of eQVzz/h, for the isotope's tabulated quadrupole moment Q (Stone, IAEA, INDC(NDS)-0833, 2021). A site's number counts its element's sites in the structure's order."], "caution": "Some of these results are doubtful; see the notes after them.", "values": {"sites": {"Mg1": {"Vzz_1e21_V_per_m2": -0.41, "asymmetry": 0.27, "isotope": "25Mg", "quadrupole_coupling_size_MHz": 1.96, "highest_NQR_line_MHz": 0.581}, "Mg2": {"Vzz_1e21_V_per_m2": 0.88, "asymmetry": 0.33, "isotope": "25Mg", "quadrupole_coupling_size_MHz": 4.26, "highest_NQR_line_MHz": 1.25}, "Mg3": {"Vzz_1e21_V_per_m2": -1.07, "asymmetry": 0.26, "isotope": "25Mg", "quadrupole_coupling_size_MHz": 5.15, "highest_NQR_line_MHz": 1.52}, "Zn1": {"Vzz_1e21_V_per_m2": 2.72, "asymmetry": 0.91, "isotope": "67Zn", "quadrupole_coupling_size_MHz": 8.04, "highest_NQR_line_MHz": 2.16}, "Zn2": {"Vzz_1e21_V_per_m2": 1.04, "asymmetry": 0.04, "isotope": "67Zn", "quadrupole_coupling_size_MHz": 3.06, "highest_NQR_line_MHz": 0.917}, "Ga1": {"Vzz_1e21_V_per_m2": 2.77, "asymmetry": 0.65, "Vzz_axis": "along a (towards a neighbouring Zn)", "isotope": "69Ga", "quadrupole_coupling_size_MHz": 11.5, "highest_NQR_line_MHz": 6.11}, "Ga2": {"Vzz_1e21_V_per_m2": -2.72, "asymmetry": 0.49, "Vzz_axis": "along c", "isotope": "69Ga", "quadrupole_coupling_size_MHz": 11.3, "highest_NQR_line_MHz": 5.85}}}, "structure": {"cell": {"a": 8.455, "b": 8.934, "c": 9.445}, "sites": [["Mg", "8l", 0, 0.2132, 0.1709], ["Mg", "8m", 0.3048, 0, 0.2528], ["Mg", "8n", 0.316, 0.2752, 0], ["Zn", "4e", 0.1546, 0, 0], ["Zn", "4i", 0, 0, 0.3703], ["Ga", "2b", 0, 0.5, 0.5], ["Ga", "2d", 0.5, 0, 0.5]], "relaxed_in": "r²SCAN", "starting_structure": "a calculated one from the Alexandria database"}, "ground_state": {"method": "r²SCAN", "program": "dft", "energy_above_hull_meV_per_atom": 38, "magnetic_order": "none"}, "notes_on_the_results": {"notes": ["At Ga2, a coarser mesh of k-points changes the gradient by 5%.", "By Löwdin's projections, Ga1's p orbital along the axis of Vzz holds 1.18 electrons, and the two across it 1.29 each on average; Ga2's p orbital along the axis of Vzz holds 1.29 electrons, and the two across it 1.24 each on average. These counts move charge from anions to cations, so they compare only between sites with like neighbours, and to about 0.03 electron. In our tests an imbalance of under 0.2 electron followed the gradient poorly.", "At Mg1, Mg2, Mg3, Zn1 and Zn2, a coarser mesh of k-points may change the gradient by up to a quarter, or by 0.04 × 10²¹ V/m² where it is small.", "Where the asymmetry is near 1, Vzz's sign and axis say little."]}, "run_times": {"this_property": ["r²SCAN single point with electric field gradients, 2 runs (18 atoms): 19 s (8×8×8 k-mesh) and 22 s (256 k-points) on 16 vCPUs.", "r²SCAN single point (18 atoms, 256 k-points): 13 s on 16 vCPUs (AMD EPYC).", "Together these used 14 vCPU-minutes."]}}